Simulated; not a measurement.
{"formula": "Y2Ag2US6", "space_group": "C2/m", "property": "refractive index and optical absorption", "method": {"name": "r²SCAN by independent particles, moved to HSE06's gap, without excitons, local fields, phonons or spin–orbit coupling", "program": "dft", "known_error": "We have no test on magnets, and in our tests on 54 other crystals with direct gaps over 1.2 eV, it missed the refractive index measured below the gap by 3% on average."}, "notes": ["Spin–orbit coupling, which is left out, splits a partly filled f shell, and may change the gap and this spectrum markedly.", "The onsets share the error of HSE06's gap. We have no test on such magnets, and in our tests on four magnetic dioxides of actinides HSE06 missed the measured gap by 0.3 eV on average.", "Coordinates of k are in the reciprocal axes of the conventional cell.", "The remaining notes are on the crystal's structure and ground state.", "A partly filled 5f shell has several states in r²SCAN, and a calculation can end in one that is up to 0.1 eV per atom above the lowest, with another gap and another ranking of the magnetic orders. An order of the 5f electrons can distort a crystal far more here than it really does: in our tests it strained a cubic one by 3.5%.", "The ground state's moments on uranium are the spins alone, without the orbital moments that spin–orbit coupling brings. The real moments on uranium, and their order, may be quite different, or they may vanish.", "r²SCAN puts the filled 5f levels of uranium too high and the empty ones too low, so the real gap may be much wider than r²SCAN's.", "r²SCAN can choose the wrong magnetic order, or give one to a crystal that really has none."], "caution": "Some of these results are doubtful; see the notes after them.", "values": {"refractive_index_at_long_wavelengths": 2.3, "electronic_permittivity": 5.28, "refractive_index_at_589_nm": 2.4, "refractive_index_at_589_nm_by_polarisation": {"at 28° from c": 2.31, "at 23° from a": 2.44, "along b": 2.45}, "birefringence_at_long_wavelengths": 0.109, "birefringence_at_589_nm": 0.135, "abbe_number": null, "onset_of_direct_absorption_at_1_per_μm_eV": 2.74, "onset_above_band_gap_eV": 0.32, "onset_of_direct_absorption_at_10_per_μm_eV": 4.16, "direct_absorption_at_589_nm_per_μm": 0, "efficiency_of_an_ideal_solar_cell_0.5_μm_thick_by_direct_absorption_percent": 6.6}, "structure": {"cell": {"a": 7.014, "b": 12.112, "c": 6.529, "beta": 85.15}, "sites": [["Ag", "4i", -0.2258, 0, 0.0576], ["Y", "4h", 0, 0.3305, 0.5], ["U", "2c", 0, 0, 0.5], ["S", "4i", 0.3558, 0, 0.281], ["S", "8j", 0.1488, 0.1639, 0.7211]], "relaxed_in": "r²SCAN", "starting_structure": "a calculated one from the Alexandria database"}, "ground_state": {"method": "r²SCAN", "program": "dft", "energy_above_hull_meV_per_atom": 18, "magnetic_order": "ferromagnetic", "kind_of_order_is_decided_in_this_method": false}, "notes_on_the_results": {"notes": ["Every transition is moved up by 1.69 eV, which makes the least direct gap 2.51 eV, as in HSE06. The band gap in HSE06 is 2.42 eV, and without phonons nothing is absorbed between the two.", "The transition across r²SCAN's least direct gap, at the zone-boundary point k = (0.5, 0.5, 0.5), is forbidden or nearly so: its Kane energy 2|p|²/m is under 0.01 eV. The first transition at that point whose mean Kane energy is 1 eV or more lies 2.64 eV higher.", "Some polarisation reaches 1 per μm at 2.72 eV, and at 3.54 eV all of them do, a spread of 0.82 eV. The first polarisation lies along b and the last at 19° from c, 90° apart. In between, the strongest absorption falls back to 0.91 per μm, at 3.12 eV.", "Up to 10 eV, the mean ε₂, smoothed by 0.1 eV, has peaks of 0.29 at 3.0 eV, 7.0 at 5.8 eV and 6.7 at 8.6 eV.", "The mean index rises by 0.0996 from 656 to 486 nm, for an Abbe number of 14.1, which doesn't count, since the crystal absorbs at or near those wavelengths.", "Sunlight (AM1.5G) offers 7.3 mA/cm² above the band gap of 2.42 eV, of which a film 500 nm thick on a mirror, with no reflection at its front, absorbs 3.4 by direct transitions. With only the radiative loss of a perfect absorber with that gap, a film's efficiency would be 6.6%. That is as uncertain as the absorption near the edge.", "The shift exceeds the gap that it corrects, so the strength of the absorption near the edge is uncertain. Where that absorption is strong, the index is uncertain too, even at long wavelengths. In a magnet one shift for all transitions is crude, and those within an ion's own shell, which colour many such crystals, are missing. With uranium, spin–orbit coupling could lower the edge by anything from almost nothing to about 1.2 eV, and no value from this spectrum is corrected for that. If p, d or f levels of uranium form a band edge, spin–orbit coupling mixes them, which can brighten a weak or forbidden transition, though not one that parity forbids, and can shrink the spread between polarisations. r²SCAN misplaces the f levels of uranium, so the transitions from or to them are unreliable.", "The remaining notes are on the crystal's structure and ground state.", "The magnetic order is undecided, since the lowest states are too close to rank with confidence."]}, "run_times": {"this_property": ["HSE06 single point with band energies, 2 runs (11 atoms, 36 k-points, bands at 7 k-points, spin-polarised): 6.4 to 7.5 min each on 16 vCPUs (Intel Xeon).", "PBEsol+U single point, 2 runs (11 atoms, 12 k-points, spin-polarised): 10 to 36 s each on 4 vCPUs (Intel Xeon).", "PBEsol+U search for the lowest filling of the orbitals (11 atoms, 12 k-points, spin-polarised, light settings): 59 s on 4 vCPUs (Intel Xeon).", "r²SCAN single point with independent-particle optics, 2 runs (11 atoms, 150 k-points, spin-polarised): 1.7 min (1 k-point for the optics, 39 empty bands) and 16 min (73 empty bands, k·p interpolation between the k-points) on 16 vCPUs.", "Together these used 8.7 vCPU-hours."]}}